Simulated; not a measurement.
{"formula": "Zr2CoPd", "space_group": "C2/m", "property": "magnetic moments under pressure", "method": {"name": "r²SCAN, from cells of slightly less and more volume with the shape and atoms relaxed, at 0 K", "program": "dft", "known_error": "In our tests of r²SCAN on three strongly magnetic metals, the net moment's fall with pressure was within 12% of the measured one in two of them, but three times too small in YFe₂, and in 29 crystals whose d ln m/d ln V was 1 or more, another meta-GGA found no magnetic order in half, and typically differed by a factor of two in the rest."}, "notes": ["The remaining notes are on the crystal's structure and ground state.", "r²SCAN puts the magnetic metals Cr, Fe and Co too low in energy beside many of their compounds, so one that has been made can seem unstable, most of all where that element is among its competing phases.", "r²SCAN can give a metal moments that are too large, or that the real one lacks, and can choose the wrong order."], "values": {"log_moment_slope_with_log_volume": 3.78, "hydrostatic_bulk_modulus_GPa": 138}, "structure": {"cell": {"a": 13.149, "b": 3.216, "c": 8.653, "beta": 129.73}, "sites": [["Zr", "4i", 0.1337, 0, 0.2418], ["Zr", "4i", 0.1466, 0, 0.787], ["Co", "4i", 0.4122, 0, 0.0361], ["Pd", "4i", 0.4105, 0, 0.5395]], "relaxed_in": "r²SCAN", "starting_structure": "a guess, made by putting other elements into another crystal's structure, and relaxing or resizing it with learned potentials"}, "ground_state": {"method": "r²SCAN", "program": "dft", "energy_above_hull_meV_per_atom": 4, "magnetic_order": "antiferromagnetic"}, "notes_on_the_results": {"notes": ["With 2% less and more volume (steps of 0.02 in ln V), and the shape and atoms relaxed, in the same magnetic order, the pressure changes by +2.87 and −2.63 GPa, which is a bulk modulus of 138 GPa. Each 1% of volume changes a by 0.28%, b by 0.45% and c by 0.28%, and the angles too.", "The integral of the spin density's size, which is 0.33 μB per atom, changes by −7.61% when squeezed and by +7.52% when stretched, so d ln m/d ln V is 3.78."]}, "run_times": {"this_property": ["r²SCAN relaxation in a fixed cell, 9 runs (8 atoms, 648 k-points, spin-polarised): from 65 s (2 steps) to 1.9 min (4 steps) on 16 vCPUs (AMD EPYC), summing to 13 min."]}}